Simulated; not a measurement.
{"formula": "TiRhAl", "space_group": "P6_3/mmc", "property": "magnetic moments under pressure", "method": {"name": "r²SCAN, from cells of slightly less and more volume with the shape and atoms relaxed, at 0 K", "program": "dft", "known_error": "In our tests of r²SCAN on three strongly magnetic metals, the net moment's fall with pressure was within 12% of the measured one in two of them, but three times too small in YFe₂, and in 29 crystals whose d ln m/d ln V was 1 or more, another meta-GGA found no magnetic order in half, and typically differed by a factor of two in the rest."}, "caution": "Some of these results are doubtful; see the notes after them.", "values": {"log_moment_slope_with_log_volume": 2.37, "hydrostatic_bulk_modulus_GPa": 168}, "structure": {"cell": {"a": 4.402, "c": 5.247}, "sites": [["Ti", "2a", 0, 0, 0], ["Rh", "2c", "1/3", "2/3", 0.25], ["Al", "2d", "1/3", "2/3", 0.75]], "relaxed_in": "r²SCAN", "starting_structure": "a calculated one from the Alexandria database"}, "ground_state": {"method": "r²SCAN", "program": "dft", "energy_above_hull_meV_per_atom": 70, "magnetic_order": "antiferromagnetic"}, "notes_on_the_results": {"notes": ["With 2% less and more volume (steps of 0.02 in ln V), and the shape and atoms relaxed, in the same magnetic order, the pressure changes by +3.50 and −3.21 GPa, which is a bulk modulus of 168 GPa. Each 1% of volume changes a by 0.29% and c by 0.43%.", "The integral of the spin density's size, which is 0.16 μB per atom, changes by −4.79% when squeezed and by +4.70% when stretched, so d ln m/d ln V is 2.37.", "Its elastic constants didn't settle whether the structure is mechanically stable, and these results are for it with its symmetry kept.", "The remaining notes are on the crystal's structure and ground state.", "DFT often gives a metal weak moments that the real one lacks, so this one's may not be real.", "In its magnetic order, a distortion shifts atoms by up to 0.02 Å, which is averaged out in the structure that is given."]}, "run_times": {"this_property": ["r²SCAN relaxation in a fixed cell, 6 runs (12 atoms, 540 k-points, spin-polarised): from 22 s (1 step) to 37 s (3 steps) on 16 vCPUs (AMD EPYC), summing to 3.1 min."]}}